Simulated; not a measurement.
{"formula": "YTeI", "space_group": "Pmmn", "property": "relaxed structure and formation energy", "method": {"name": "r²SCAN+rVV10", "program": "our DFT code", "known_error": "On layered crystals in our tests, it missed measured formation enthalpies by 0.08 eV per atom and volumes by 1.9% on average. Its competing phases and elements may have used any of our builds. Put on one zero, their energies agreed within 0.13 meV per atom in nine of ten, but about one magnetic run in fifty ended in another state."}, "notes": ["The values with spin–orbit coupling rest on a further run, with no atom moved. All the others leave it out. In our tests on six compounds, our DFT code and VASP differed by 0.01 eV per atom on average in the coupling's effect on the formation energy.", "The hull is built from a list of measured and predicted phases of these elements, in the same method. Most of those were relaxed by a learned potential and then loosely by DFT, which in a few left the potential's cell as it was.", "In our tests the cohesive energies of 22 transition metals missed by 0.4 eV per atom on average, and a compound carries its elements' errors in proportion.", "The formation energy is relative to hcp Y (ferromagnetic in r²SCAN+rVV10, unlike the real metal; the moments lower that metal by about 40 meV per Y atom), trigonal Te and solid I₂.", "Our list of phases has no other structure of this formula, so none was compared.", "The gap in r²SCAN+rVV10 is typically 20 to 30% too narrow, by our tests.", "With spin–orbit coupling a gap in r²SCAN+rVV10 is usually too narrow, so it needn't be nearer the real one than the gap without."], "caution": "Some of these results are doubtful; see the notes after them.", "values": {"formation_energy_eV_per_atom": -1.654, "energy_above_hull_meV_per_atom": 4, "cohesive_energy_eV_per_atom": 4.42, "band_gap_eV": 1.67, "gap_is_direct": false, "least_direct_gap_eV": 1.7, "density_g_per_cm3": 4.99, "volume_Å3_per_atom": 38.06, "magnetic_order": "none", "formation_energy_with_spin_orbit_eV_per_atom": -1.64, "band_gap_with_spin_orbit_eV": 1.44, "least_direct_gap_with_spin_orbit_eV": 1.47, "dimensions_of_bonding": 2, "is_polar": false, "nearest_neighbours_Å": {"Y–I": 3.03, "Y–Te": 3.05}, "neighbours": {"Y": "2 I at 3.03 Å and 4 Te (2 at 3.05 and 2 at 3.08 Å) [YI₂Te₄ octahedron]", "Te": "4 Y (2 at 3.05 and 2 at 3.08 Å)", "I": "2 Y at 3.03 Å (91° apart)"}, "lowest_mixture_of_other_formulas": [{"formula": "Y2Te3", "space_group": "Fddd", "share_of_atoms": 0.556, "formation_energy_eV_per_atom": -1.685, "structure_is_from": "the Materials Project"}, {"formula": "YI3", "space_group": "R-3", "share_of_atoms": 0.444, "formation_energy_eV_per_atom": -1.624, "structure_is_from": "the Materials Project"}], "energy_above_that_mixture_meV_per_atom": 4}, "structure": {"origin_choice": 2, "cell": {"a": 4.325, "b": 6.1, "c": 8.654}, "sites": [["Y", "2a", 0.25, 0.25, 0.1348], ["Te", "2b", 0.25, 0.75, 0.118], ["I", "2b", 0.25, 0.75, 0.6193]], "relaxed_in": "r²SCAN+rVV10", "before_relaxation": {"source": "a calculated one, made by putting other elements into a structure from the Materials Project or the Crystallography Open Database and relaxing it with the learned potential PET-OMat", "space_group": "Pmmn", "origin_choice": 2, "cell": {"a": 4.352, "b": 6.12, "c": 10.357}, "sites": [["Y", "2a", 0.25, 0.25, 0.1157], ["Te", "2b", 0.25, 0.75, 0.096], ["I", "2b", 0.25, 0.75, 0.6775]]}}, "notes_on_the_results": {"notes": ["DFT reaches this structure both by itself and after a learned potential has taken the relaxation's first steps. No distortion of lower symmetry was looked for, except any that an order of spins or orbitals brings, so the crystal may be unstable against one.", "The crystal's relaxation moved far from the starting structure.", "Through its 4 Te and 2 I, Y shares edges with 6 Y, and corners with 2 Y (Y–Te–Y 175°).", "The strongest bonds, judged by their lengths, form layers, and the shortest contact between those is I–I at 4.27 Å.", "No moments survive from a start with parallel spins.", "The band gap is indirect, from Γ to the zone-boundary point k = (0.5, 0, 0). The least direct gap lies at Γ. Here k is in the reciprocal axes of the conventional cell."]}, "run_times": {"relaxation_and_ground_state": ["The learned potential PET-MAD, first guess at the structure, which DFT may not use (6 atoms): 12 s on 4 vCPUs (Intel Xeon).", "Our DFT code, r²SCAN+rVV10 single point, 3 runs (6 atoms, 36 k-points): from 8 s to 14 s (spin-polarised) on 4 vCPUs (Intel Xeon), summing to 34 s.", "Our DFT code, r²SCAN+rVV10 relaxation, 3 runs (6 atoms): from 6 s (36 k-points, 7 steps) to 7 s (24 k-points, 6 steps) on 4 vCPUs (AMD EPYC), summing to 19 s.", "Our DFT code, r²SCAN+rVV10 relaxation (6 atoms, 180 k-points, 4 steps): 7 s on 16 vCPUs (AMD EPYC).", "Our DFT code, r²SCAN+rVV10 single point with band energies, 2 runs (6 atoms, 54 k-points): 7 s (bands at 8 k-points) and 18 s (bands at 84 k-points) on 4 vCPUs (Intel Xeon).", "Our DFT code, r²SCAN+rVV10+SOC single point with band energies, 2 runs (6 atoms, 36 k-points): 5 s (bands at 12 k-points) and 5 s (with a search for the band edges over many further k-points) on 16 vCPUs (AMD EPYC).", "Together these used 11 vCPU-minutes."]}}